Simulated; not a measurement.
{"property": "core-level binding energies and their shifts (XPS)", "surface": "Si₀.₅Ge₀.₅(100), with OH on each dimer's Si and H on its Ge, on alternate sides of the row", "species": "MoF6 (molybdenum hexafluoride), after a reaction on the surface. It is split into F5Mo (bonded to the surface's Ge) and F (bonded to the surface's Si). Within the adsorbate 1 Mo–F bond opened. Within the slab 1 Ge–Si bond opened.", "structure_from": "r²SCAN+rVV10 in our DFT code relaxed it, after a search with a learned potential. That search was for the whole adsorbate and met this product on the way, so other products may lie lower, and the barrier to it wasn't calculated. In that functional it lies at -1.43 eV from the clean slab and the free adsorbate.", "series": ["Core levels of the products of the adsorption of compounds of Mo on Si₀.₅Ge₀.₅(100), with OH on each dimer's Si and H on its Ge, on alternate sides of the row, changing the ligands", "Core levels of the products of the adsorption of the compounds MF6 on Si₀.₅Ge₀.₅(100), with OH on each dimer's Si and H on its Ge, on alternate sides of the row, changing the central atom M", "Core levels of the products of the adsorption of MoF6 on Si₀.₅Ge₀.₅(100), changing how the surface is ended"], "slab": "The slab was cut from the bulk crystal, with 7 atomic layers and an H-capped back. The lowest 2 layers and their H are held. The best arrangements from annealing with the learned potential PET-MAD-S were at most 0.01 eV lower in DFT. Here its cell has 28 Si, 28 Ge, 24 H, 4 O, Mo and 6 F in all, on 1.22 nm², which makes 0.82 of the added species per nm². The alloy is one random arrangement, with each layer half Ge and every dimer Si–Ge, whereas Ge gathers at a real face.", "definition": "A binding energy is the energy that takes one electron out of that atom's core shell, with the other electrons relaxed and the nuclei held, as in the main line of an X-ray photoelectron spectrum (XPS). It counts from the clean face's vacuum level, with the substrate's own lines held where they are on the clean face, as spectra are aligned in practice. A measured spectrum counts from the sample's Fermi level, and so lies several eV lower, so it's the distances between the lines here, the substrate's included, that compare with one. A shift is this line less the other, so that a positive one is a higher binding energy. Its initial-state part is the change in the depth of the shell's Kohn–Sham level without a hole, and its final-state part is the rest, which is negative where the hole is better screened. Satellites, multiplets and vibrations are left out.", "method": "Plane-wave PAW DFT in VASP 6.6.1, in r²SCAN, HSE06 and PBEsol, all on that one structure, with a cutoff of 450 eV, real-space projectors, Gaussian smearing of 0.05 eV, a shifted 2×2 mesh, and the Coulomb kernel cut off across the vacuum. The PAW files are Si_GW, Ge_d, H, O, Mo_sv and F. Each energy is the difference of two self-consistent total energies, with and without the hole (ΔSCF). The hole is spherical and has no spin, and the rest of the core is frozen. The runs have no spin. The electron leaves the slab. Our own classical correction turns the thin slab, with a hole in every cell, into a thick solid with one hole. It treats the hole as a charge in a layered dielectric (after Komsa and Pasquarello, Phys. Rev. Lett. 110, 095505, 2013), whose permittivity is the slab's own answer to a field in r²SCAN. With a hole the bands' fillings are held, with few or no empty bands, so VASP's warnings of too few bands and of their order are expected. The energy is minimised until a step gains under 3 meV, or for at most 16 steps (twice, if those still gain over 30), in PBEsol from the ground state's orbitals, and then in each other functional from the last one's. That aims at the state which grows out of the ground state, though where the hole pulls an empty level down, electrons can drift into it. Ge's 3d shell is in the valence, so a hole in its 3p shell stands in for one in 3d. HSE06 took one point of that mesh, plus r²SCAN's change from there to the whole mesh. Charges are Bader's, from critic2, and count the hole's own. They're only a rough guide to a shift, since a hole makes its atom's basin swell, and the border between two atoms of one element moves easily. So a species' gain of Bader electrons overstates what the hole draws from the slab, most of all where its atom is bonded to the surface. A bond here is a distance within about 0.4 Å of the sum of two covalent radii.", "scale": "", "known_errors": "Our lab check was on bare and ended faces of Si, Ge, diamond and SiC, small organic molecules on Si and Ge, and bare III–V faces. r²SCAN missed 31 measured shifts between two lines of one element in one sample by 0.12 eV on average, or 25% of their mean size (HSE06 by 0.12 eV and PBEsol by 0.14 eV), and by 0.6 at most, and had the right sign in 24 of the 25 of 0.2 eV or more. It missed 6 distances between lines of unlike elements by 0.17 eV on average, or 0.06% (HSE06 by 0.16 eV and PBEsol by 0.24 eV), and by 0.3 at most. In a change of those from one species or surface to another it missed by 0.23 eV, or 25% of the changes' mean size. That met our own marks. It had no case like this one, with such a species on this sort of substrate, so these values' errors may be larger. A transition metal's own line in a compound is less sure: r²SCAN missed 6 measured shifts of Ti, Cr, Fe and Co between gases by 0.45 eV on average, or 18% (HSE06 by 0.30 eV). The scale of Mo is set in a metallic crystal, and carries over to other materials less well. On such scales r²SCAN's binding energies of gases were off from measurements by -0.1 to +0.1 eV for Sn, -1.2 to -0.3 eV for Ti, -1.1 to -0.3 eV for Cr, +0.3 to +0.4 eV for Fe and +0.2 to +0.9 eV for Co (at most 0.3%), and no other element was tested. A distance between such a line and another element's has that error too, and shifts between like compounds should be surer. On the molecules by which we chose the PAW files, r²SCAN's shifts differed on average from those of all-electron PySCF, whose whole core relaxes, by 0.17 eV for Mo (3%; 4 molecules; 0.04 eV in the final-state part alone), 0.03 eV for F (3%; 8 molecules; 0.01 eV in the final-state part alone), 0.04 eV for Ge (1%; 5 molecules; 0.10 eV in the final-state part alone) and 0.18 eV for Si (7%; 6 molecules; 0.11 eV in the final-state part alone). In tests on a few insulators and semiconductors, a line moved by 0.03 eV on average and 0.16 at most with the holes twice as far apart, at the same coverage (21 holes, in PBEsol); by 0.03 eV on average and 0.10 at most with a thicker slab (9 holes, in PBEsol); by 0.01 eV on average and 0.08 at most with a finer k-mesh (15 holes, in PBEsol); by 0.03 eV on average and 0.13 at most with a cutoff of 600 eV and exact projectors (9 holes, in r²SCAN). Between our thin slabs of one compound, the distance of the substrate's own lines from each other varies by up to about 0.4 eV (0.7 in SrTiO₃). No shift of a surface species from a free molecule was checked against measurements, and such a one also has the error of the face's vacuum level. The lines are for this coverage, and include the field of the species in the other cells. In three PBEsol tests outside metals, a quarter of the coverage moved a line by 0.14 to 0.37 eV, or 14 to 27% of the species' change to the vacuum level. A line also depends on its structure: bonds 0.02 Å shorter moved one molecule's Hf 4f by 0.22 eV.", "substrate": {"about": "Its own lines are of a hole on one atom near the clean slab's middle, which is only 6 Å under its outermost atoms, moved by their initial-state shifts to the mean of that element's atoms there.", "binding_energy_eV": {"Si 2p3/2": {"r²SCAN": 103.64, "HSE06": 103.74, "PBEsol": 103.76}, "Ge 3d5/2": {"r²SCAN": 33.32, "HSE06": 33.42, "PBEsol": 33.37}}, "standard_deviation_of_those_atoms'_levels_in_r²SCAN_eV": {"Si": 0.15, "Ge": 0.1}, "electronic_permittivity_in_the_slab's_middle_in_r²SCAN": 16.1, "change_of_the_vacuum_level_from_the_clean_face's_in_r²SCAN_eV": 0.88}, "lines": [{"line": "Mo 3d5/2", "atom": "Mo1", "which_is": "Mo in F6Mo, bonded to 6 F, and to Ge of the surface", "atoms_like_it_with_itself": 1, "bond_lengths_ang": {"F": [1.83, 1.86, 1.86, 1.89, 1.91, 2.39], "surface Ge": [2.69]}, "height_over_the_clean_face's_outermost_heavy_atom_ang": 1.0, "doubt": "Its energy was slow to settle, probably as electrons drifted into a level that the hole pulls down. So every functional's value may include some or all of that transfer, and a measured line may be split, or lie higher. The functionals differ by over 1 eV, which is far more than usual.", "binding_energy_eV": {"r²SCAN": 236.06, "HSE06": 236.95, "PBEsol": 235.59}, "shifts": [{"from": "free MoF6's Mo bonded to 6 F", "eV": {"r²SCAN": -7.61, "HSE06": -7.88, "PBEsol": -7.32}, "initial-state_part_in_r²SCAN_eV": -3.12, "final-state_part_in_r²SCAN_eV": -4.49}], "in_r²SCAN": {"bader_charge_without_and_with_the_hole_e": [2.6, 2.24], "species'_gain_of_bader_electrons_with_the_hole": 0.99, "correction_for_the_hole's_images_already_included_eV": 2.22}}, {"line": "F 1s", "atom": "F2", "which_is": "F in F6Mo, bonded to Mo, and to Si of the surface", "atoms_like_it_with_itself": 1, "bond_lengths_ang": {"Mo": [2.39], "surface Si": [1.66]}, "height_over_the_clean_face's_outermost_heavy_atom_ang": -0.8, "binding_energy_eV": {"r²SCAN": 690.56, "HSE06": 690.59, "PBEsol": 690.4}, "shifts": [{"from": "free MoF6's F bonded to Mo", "eV": {"r²SCAN": -2.58, "HSE06": -2.62, "PBEsol": -2.69}, "initial-state_part_in_r²SCAN_eV": -1.07, "final-state_part_in_r²SCAN_eV": -1.51}], "in_r²SCAN": {"bader_charge_without_and_with_the_hole_e": [-0.87, -0.1], "species'_gain_of_bader_electrons_with_the_hole": 0.22, "correction_for_the_hole's_images_already_included_eV": 2.37}}, {"line": "F 1s", "atom": "F3", "which_is": "F in F6Mo, bonded to Mo", "atoms_like_it_with_itself": 5, "bond_lengths_ang": {"Mo": [1.89]}, "hydrogen_bonds": ["accepted from O, 1.87 Å from the H"], "height_over_the_clean_face's_outermost_heavy_atom_ang": 0.8, "doubt": "Its energy was slow to settle, probably as electrons drifted into a level that the hole pulls down. So every functional's value may include some or all of that transfer, and a measured line may be split, or lie higher. ", "binding_energy_eV": {"r²SCAN": 688.88, "HSE06": 689.06, "PBEsol": 688.85}, "shifts": [{"from": "free MoF6's F bonded to Mo", "eV": {"r²SCAN": -4.26, "HSE06": -4.15, "PBEsol": -4.25}, "initial-state_part_in_r²SCAN_eV": -1.77, "final-state_part_in_r²SCAN_eV": -2.49}], "in_r²SCAN": {"bader_charge_without_and_with_the_hole_e": [-0.63, 0.0], "species'_gain_of_bader_electrons_with_the_hole": 0.48, "range_of_the_like_atoms'_initial-state_shifts_from_this_one_eV": [-0.52, 0.12], "correction_for_the_hole's_images_already_included_eV": 2.44}}, {"line": "Ge 3d5/2", "atom": "Ge4", "which_is": "surface Ge bonded to H, Si and Ge, and to Mo of the species", "atoms_like_it_with_itself": 1, "bond_lengths_ang": {"H": [1.54], "Si": [2.4], "Ge": [2.44], "species Mo": [2.69]}, "height_over_the_clean_face's_outermost_heavy_atom_ang": -1.4, "doubt": "Its energy was slow to settle, probably as electrons drifted into a level that the hole pulls down. So every functional's value may include some or all of that transfer, and a measured line may be split, or lie higher. ", "binding_energy_eV": {"r²SCAN": 33.41, "HSE06": 33.74, "PBEsol": 33.36}, "shifts": [{"from": "the substrate's own line", "eV": {"r²SCAN": 0.09, "HSE06": 0.32, "PBEsol": -0.01}, "initial-state_part_in_r²SCAN_eV": 0.11, "final-state_part_in_r²SCAN_eV": -0.02}], "in_r²SCAN": {"bader_charge_without_and_with_the_hole_e": [0.29, -0.11], "correction_for_the_hole's_images_already_included_eV": 2.33}}, {"line": "Si 2p3/2", "atom": "Si5", "which_is": "surface Si bonded to O and 2 Si, and to F of the species", "atoms_like_it_with_itself": 1, "bond_lengths_ang": {"O": [1.63], "Si": [2.34, 2.35], "species F": [1.66]}, "height_over_the_clean_face's_outermost_heavy_atom_ang": -1.6, "binding_energy_eV": {"r²SCAN": 105.57, "HSE06": 105.72, "PBEsol": 105.46}, "shifts": [{"from": "the substrate's own line", "eV": {"r²SCAN": 1.93, "HSE06": 1.98, "PBEsol": 1.7}, "initial-state_part_in_r²SCAN_eV": 1.12, "final-state_part_in_r²SCAN_eV": 0.81}], "in_r²SCAN": {"bader_charge_without_and_with_the_hole_e": [1.57, 0.83], "correction_for_the_hole's_images_already_included_eV": 2.31}}], "agreement_of_the_functionals": {"shifts_whose_sign_they_agree_on": 4, "shifts_whose_sign_they_disagree_on": 0, "other_shifts_within_0.1_eV_of_zero_in_one_or_more": 1, "their_mean_span": "0.28 eV, or 8% of the shifts' mean size"}, "clean_face's_top_atoms'_binding_energies_in_r²SCAN_eV": ["Si bonded to O and 3 Ge, 1.5 Å deep: 104.56", "Ge bonded to H, 2 Ge and Si, 1.5 Å deep: 33.49", "Si bonded to O, Si and 2 Ge, 1.6 Å deep: 104.53", "Si bonded to O, 2 Si and Ge, 1.6 Å deep: 104.51", "Ge bonded to H, 2 Si and Ge, 1.6 Å deep: 33.48", "Ge bonded to H and 3 Si, 1.6 Å deep: 33.52", "Ge bonded to Si and 3 Ge, 2.7 Å deep: 33.27"], "structure": {"about": "In Å, with z along the outward normal. The atoms with lines are numbered, and the rest of the species and the slab's nearest atoms follow.", "cell_ang": [[11.067, 0.0, 0.0], [0.0, 11.067, 0.0], [0.0, 0.0, 24.0]], "atoms": ["Mo1 0.00 0.00 0.00", "F2 -0.63 1.54 -1.72", "F3 1.45 1.20 -0.16", "Ge4 1.05 -0.61 -2.40", "Si5 -1.83 2.35 -2.53", "F -1.74 -0.41 -0.53", "F 0.78 -0.44 1.59", "F -0.85 1.47 0.78", "F 0.09 -1.91 -0.14", "H 2.12 -1.62 -1.94", "O -2.75 3.12 -1.43", "H -1.40 -2.94 -0.48", "H 3.12 2.02 -0.37", "H -2.36 3.79 -0.86", "Si -0.44 3.71 -3.84", "Si -3.23 0.86 -3.68", "Si 2.23 1.00 -3.74", "Ge -0.60 -1.86 -3.69", "O 3.74 2.44 -0.98", "O -2.09 -3.40 -0.98", "H -4.60 -0.64 -1.05", "Si -2.43 -2.77 -2.46", "Ge -4.15 -1.00 -2.47", "Si 3.15 2.79 -2.47"]}, "run_times": ["the ground state of a slab in VASP, in PBEsol and then r²SCAN, with its answer to a field (91 atoms): 1,835 s on 16 vCPUs (AMD EPYC).", "the ground state of a slab in VASP, in PBEsol and then r²SCAN and then HSE06 (91 atoms): 2,997 s on 16 vCPUs (AMD EPYC).", "a core hole of a slab in VASP, in PBEsol and then r²SCAN, 5 runs (91 atoms): 564 to 982 s each on 16 vCPUs (AMD EPYC, Intel Xeon).", "a core hole of a slab in VASP, in PBEsol and then r²SCAN and then HSE06, 5 runs (91 atoms): 1,200 to 1,548 s each on 16 vCPUs (AMD EPYC, Intel Xeon).", "a core hole of a slab in VASP, in r²SCAN (91 atoms): 1,034 s on 16 vCPUs (AMD EPYC).", "a core hole of a slab in VASP, in r²SCAN and then HSE06 (91 atoms): 2,269 s on 16 vCPUs (Intel Xeon)."]}